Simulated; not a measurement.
{"material": "amorphous Si₄₁B₂₃Ca₁₉Al₁₇ oxide", "nominal_atomic_percent": {"Al": 6.51, "B": 8.81, "Ca": 7.28, "O": 61.69, "Si": 15.71}, "how_its_cells_were_made": "The learned potential PET-MAD-S 1.6 cooled 6 melts of about 102 atoms (starting temperature 3900 to 4400 K) at 110 to 120 K/ps, with its pressure corrected to DFT's, to 45% of their starting temperature, and then to 300 K in a few ps. VASP, in r²SCAN+rVV10 without spin, then relaxed each glass's atoms and volume at 0 K. Springs kept the hot anions from pairing. So fast a quench leaves more disorder than a real glass has, and the composition may really crystallise or unmix.", "caution": "Some of these results are doubtful; see the notes after them.", "cells": 6, "density": {"method": "The volume that VASP's r²SCAN+rVV10 gave after the learned potential's quench.", "known_error": "It was 4% from the measured density (root mean square) in 45 oxide glasses and dense films.", "g_per_cm3": 2.42}, "thermal_conductivity": {"method": "Calculated by the harmonic theory of Allen and Feldman, in r²SCAN+rVV10 without spin, by our plane-wave PAW DFT code. That relaxed each cell's atoms again at its volume, to 0.003 eV/Å, and found its force constants by perturbation theory, at 500 eV and Γ. They were interpolated to 4×4×4 wavevectors, with the long-ranged forces of the Born charges. A mode's diffusivity sums its couplings to the others by the heat flux, and we gave that sum's delta function a Gaussian's standard deviation of 1.4 to 1.5 meV, which is four spacings of the lower half of the modes. The modes have Bose–Einstein statistics, and the structure is frozen at every temperature. Anharmonicity, the long free paths of sound waves, any electrons' heat and a film's interfaces are left out.", "known_error": "It usually reads low, and it failed its check on films. For about 55 bulk oxide glasses at room temperature, it gave a median 0.8 of the measured value, and 0.65 to 1.1 for eight in ten. About a quarter of those were measured as diffusivities, which we multiplied by our own heat capacities. For 19 oxide and nitride films the median was 0.8 too, but that range was 0.5 to 1.6, and it predicted the changes between one laboratory's films no better than assuming none. In–Zn and In–Ga–Zn oxides read 0.45 to 0.75, and no oxide of Hf or Zr could be checked. Other temperatures are nearly unchecked, and the cold values can be much lower still, as Si₃N₄'s was at 100 K.", "numerical_tests": "In tests on three to fourteen oxide cells each, other k-points, a higher cutoff or HSE06 moved the value at 300 K by under 2%. Twice the atoms moved Al₂O₃'s by 2%, and SiO₂'s by −1 ± 8%. VASP's force constants, with our own sum, agreed within 3% in two cells.", "cautions": ["Some of these results are doubtful; see the notes after them."], "at_300_k_w_per_m_k": 0.779, "its_standard_error_over_the_cells": 0.01, "by_cell_at_300_k_w_per_m_k": {"1": 0.793, "2": 0.805, "3": 0.809, "4": 0.736, "5": 0.749, "6": 0.783}, "thermal_diffusivity_at_300_k_mm2_per_s": 0.418, "by_temperature_w_per_m_k": {"100 K": 0.411, "150 K": 0.557, "200 K": 0.656, "250 K": 0.727, "300 K": 0.779, "400 K": 0.85, "500 K": 0.894, "600 K": 0.922}, "notes_on_the_results": {"cautions": ["In cell 5, some interpolated modes away from Γ are imaginary, and are left out."]}}, "minimum_thermal_conductivity": {"method": "Cahill and Pohl's formula, for comparison, with the speeds of sound from Voigt's averages of VASP's r²SCAN+rVV10 elastic constants. For those a learned potential proposed how the ions follow a strain.", "known_error": "For about 75 oxides and nitrides, the value at 300 K was a median 1.0 times the measured one, and 0.7 to 1.6 for eight in ten. Such cells' Young's moduli average about a fifth under the measured ones, so the speeds are probably a tenth low.", "longitudinal_and_transverse_speeds_km_per_s": [5.28, 3.06], "at_300_k_w_per_m_k": 0.98, "at_high_temperature_w_per_m_k": 1.1}, "thermodynamics": {"method": "Our harmonic sums over the same r²SCAN+rVV10 modes of our DFT code, at constant volume.", "known_error": "They weren't checked against measurements. They leave out anharmonicity, expansion, the glass transition and the configurational entropy.", "heat_capacity_j_per_g_k": {"100 K": 0.294, "150 K": 0.448, "200 K": 0.575, "250 K": 0.681, "300 K": 0.769, "400 K": 0.901, "500 K": 0.992, "600 K": 1.05}, "vibrational_entropy_at_300_k_j_per_k_and_mole_of_atoms": 15.2, "zero_point_energy_mev_per_atom": 101.0}, "vibrations": {"method": "Our sums over the same harmonic r²SCAN+rVV10 modes and Allen–Feldman diffusivities of our DFT code, with the cells pooled. A participation ratio is 1 where all atoms share a mode's energy equally.", "known_error": "They weren't checked against measurements. In four cells of various glasses, VASP's wavenumbers agreed within about 5 cm⁻¹ (root mean square). So small a cell describes the lowest band poorly, and overstates a localised mode's participation ratio.", "columns": ["per cent of the modes", "their mean diffusivity in mm²/s", "per cent of the conductivity at 300 K", "their mean participation ratio at Γ", "per cent of the infrared intensity at Γ, by the Born charges of every cell"], "by_wavenumber_per_cm": {"0 to 100": [6.7, 0.79, 20.4, 0.39, 0.3], "100 to 200": [13.7, 0.568, 29.2, 0.38, 1.7], "200 to 300": [12.9, 0.455, 20.3, 0.41, 2.9], "300 to 400": [11.8, 0.35, 12.8, 0.44, 4.7], "400 to 500": [10.0, 0.283, 7.6, 0.4, 8.0], "500 to 600": [7.1, 0.202, 3.3, 0.3, 4.8], "600 to 700": [6.8, 0.225, 2.8, 0.26, 5.4], "700 to 800": [6.6, 0.17, 1.7, 0.23, 5.6], "800 to 900": [3.5, 0.069, 0.3, 0.12, 4.8], "900 to 1000": [5.3, 0.113, 0.5, 0.12, 15.3], "1000 to 1100": [6.4, 0.163, 0.7, 0.15, 17.3], "1100 to 1200": [4.1, 0.182, 0.4, 0.11, 8.5], "1200 to 1300": [1.9, 0.126, 0.1, 0.06, 6.8], "1300 to 1400": [1.0, 0.096, 0.0, 0.04, 3.9], "1400 to 1500": [1.7, 0.111, 0.0, 0.04, 7.0], "1500 to 1600": [0.4, 0.088, 0.0, 0.03, 2.0], "1900 to 2000": [0.1, 0.007, 0.0, 0.02, 0.4], "2000 to 2100": [0.1, 0.013, 0.0, 0.02, 0.7]}}, "dielectric_response": {"method": "Perturbation theory in r²SCAN+rVV10 by our DFT code, on a shifted 2×2×2 mesh, with the ions' part from the harmonic modes at Γ. One soft mode can dominate that part in a cell, so these are medians over every cell.", "known_error": "These weren't themselves checked against measurements. In 356 oxide cells both constants were a median 2% above those of a method in VASP, whose static constant erred by about 25% against measured oxides. That one was 1.6 to 1.8 times too high for five of nine films with much La or Zr, and only 0.4 to 0.6 of the four highest measured constants, those of Nb₂O₅, SrTa₂O₆, LaLuO₃ and a bismuth borate.", "electronic_dielectric_constant": 2.38, "static_dielectric_constant": 5.78, "mean_born_charges_e": {"Al": 2.67, "B": 2.12, "Ca": 2.34, "O": -1.65, "Si": 3.11}}, "notes_on_the_results": {"caution": ["In these cells, as last relaxed in r²SCAN+rVV10 by our DFT code, boron has only two neighbours within 2 Å at 4 of 54 sites. The learned potential's fast quench often leaves such atoms, which a real glass needn't have. In r²SCAN+rVV10, cells with them typically have a harmonic mode at 1,800 to 2,100 cm⁻¹, which cells without them lack."]}, "run_times": ["r²SCAN+rVV10 relaxation, perturbation theory with a field and Allen–Feldman sums in our DFT code, 6 runs (99 to 104 atoms): 324 to 444 s each on 16 vCPUs (AMD EPYC)."]}